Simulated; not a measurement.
{"material": "Mg₂Au on CdZnTe₂(001)", "family": "metallic compounds on III–V and II–VI semiconductors", "design": {"semiconductor": "CdZnTe2", "face": "(001)", "contact": "Mg2Au"}, "name": "Mg₂Au on CdZnTe₂(001)", "semiconductor": "CdZnTe2", "semiconductor_face": "(001)", "contact": "Mg2Au", "contact_structure": "relaxed from COD 1510233", "contact_space_group": "Pnma", "spin": "none, so any magnetic order is left out", "terminating_element": null, "segregated_element": null, "method": "Periodic cells of alternating semiconductor and contact, each with two interfaces and its own orientation of the contact, which takes the strain. The learned potential PET-MAD chose each cell's endings and arrangement. Our DFT code then relaxed all but the semiconductor's middle in r²SCAN (PAW, 480 eV). A barrier joins r²SCAN's Fermi level to the bulk's HSE06 band edges through the electrostatic potential in that middle, with spin–orbit coupling in the valence edge. It and the interface energy are means of the cell's two interfaces. The interface energy is against the bulk semiconductor and the strained contact, whose strain energy is the learned potential's, at the chemical potentials given, which are in the middle of any range that is left free, and against the pure element for any added atoms. That with no reservoir has each cell at the potentials that favour it least, of those that the two crystals allow with the difference between the two mixed elements held as given. A relaxation has settled once its forces are under 0.12 eV/Å and the next step promises under 0.03 eV, or once they are under 0.35 eV/Å and two steps have gained under 0.03 eV.", "check_against_measurements": {"summary": "This method failed its comparison with measurements on such contacts. Against 47 published barriers of cleanly laid contacts on III–V crystals, nearly all pure metals and two on an antimony-covered face, it was 0.30 eV off (root mean square), and 0.19 eV too low on average. The difference between two contacts on one crystal was 0.22 eV off, which is worse than the 0.17 eV of predicting none, though the difference between two semiconductors under one metal did beat that. These compounds, the ordered alloys and interface energies are unchecked. So these values are this method's, and aren't known to be a real contact's.", "properties": {}}, "notes": ["every interface is clean and at 0 K; the search lets the outer 3 to 4 Å of each crystal mix, which for a reactive metal can take up most or all of the contact, as that may be only 11 Å thick", "the search is short and can miss the lowest arrangement, and the barriers have no image lowering or band bending", "the k-mesh is shifted to leave out the zone's centre, so states at a band's very edge aren't sampled; a negative barrier means that the Fermi level lies in the band, and its size is rough", "VASP supplied the band edges' small steps from the k-mesh to the true extrema, and the spin–orbit shift", "the two mixed elements' chemical potentials differ as the energies of formation of CdTe and ZnTe do, or as nearly as the contact allows", "CdZnTe₂ is an ordered crystal, which stands for the alloy with equal parts", "a parent compound's calculated gap is 0.2 to 0.4 eV too narrow, so this crystal's is probably narrower than the real alloy's", "the comparison with measurements above has no II–VI crystal; in a separate one, electron barriers on ZnS, ZnTe and CdTe were nearly 0.4 eV too low"], "caution": "Some of these results are doubtful; see the notes after them.", "electron_barrier_eV": 0.44, "hole_barrier_eV": 1.04, "hse06_band_gap_eV": 1.48, "interface_energy_J_per_m2": 0.18, "interface_energy_with_no_reservoir_J_per_m2": 0.65, "values_are": "means over the cells", "cells_without_a_result": 0, "barrier_standard_error_eV": 0.1, "barrier_standard_error_is": "from the 0.14 eV by which such a contact's cells usually scatter", "chemical_potentials_against_the_elements_eV": {"Cd": -0.56, "Zn": -0.56, "Te": -0.56, "Mg": -0.39, "Au": -0.78}, "cells": [{"contact_face": "(100)", "contact_strains_percent": [6.5, 0.1], "area_angstrom2": 79.8, "formula": "Au16Cd16Mg36Te37Zn16", "electron_barrier_eV": 0.37, "hole_barrier_eV": 1.11, "interface_energy_J_per_m2": 0.09, "rough_electron_barriers_at_the_semiconductors_upper_and_lower_faces_from_the_field_in_its_middle_eV": [0.3, 0.43], "k_mesh": [4, 4, 1], "largest_force_eV_per_angstrom": 0.065, "relaxation_settled": true, "thickest_mixed_layer_angstrom": 1.2, "contact_atoms": 52, "contact_atoms_over_3.6_angstrom_from_the_semiconductors": 38, "structure_from_the_learned_potential": {"lattice_angstrom": [[8.936, 0.0, 0.0], [0.0, 8.936, 0.0], [-3.2, -2.087, 41.519]], "species": ["Mg", "Mg", "Au", "Au", "Mg", "Mg", "Au", "Au", "Mg", "Mg", "Mg", "Mg", "Mg", "Mg", "Te", "Te", "Te", "Te", "Cd", "Cd", "Cd", "Cd", "Te", "Te", "Te", "Te", "Zn", "Zn", "Zn", "Zn", "Te", "Te", "Te", "Te", "Cd", "Cd", "Cd", "Cd", "Te", "Te", "Te", "Te", "Zn", "Zn", "Zn", "Zn", "Te", "Te", "Te", "Te", "Cd", "Cd", "Cd", "Cd", "Te", "Te", "Te", "Te", "Zn", "Zn", "Zn", "Zn", "Te", "Te", "Te", "Te", "Cd", "Cd", "Cd", "Cd", "Te", "Te", "Te", "Te", "Zn", "Zn", "Zn", "Zn", "Te", "Te", "Te", "Te", "Mg", "Mg", "Mg", "Mg", "Mg", "Te", "Mg", "Au", "Au", "Au", "Au", "Mg", "Mg", "Mg", "Mg", "Mg", "Mg", "Mg", "Mg", "Au", "Au", "Au", "Au", "Mg", "Mg", "Mg", "Mg", "Mg", "Mg", "Mg", "Mg", "Au", "Au", "Au", "Au", "Mg", "Mg", "Mg", "Mg"], "cartesian_positions_angstrom": [[3.513, 8.94, -17.506], [3.513, 4.432, -17.507], [0.61, 8.916, -16.833], [0.606, 4.456, -16.829], [6.587, 8.889, -16.779], [6.588, 4.48, -16.805], [4.809, 2.224, -16.3], [4.784, 6.691, -16.295], [2.048, 2.22, -16.074], [2.046, 6.685, -16.043], [4.39, 8.924, -14.581], [4.394, 4.461, -14.584], [0.005, 8.925, -14.317], [-0.005, 4.461, -14.316], [6.621, 0.011, -12.831], [6.616, 4.477, -12.826], [2.256, 8.949, -12.72], [2.254, 4.481, -12.725], [6.702, 2.246, -11.063], [6.702, 6.716, -11.065], [2.245, 6.715, -10.963], [2.244, 2.252, -10.961], [8.912, 2.235, -9.309], [4.496, 2.234, -9.299], [8.912, 6.702, -9.311], [4.496, 6.702, -9.3], [-0.002, -0.001, -7.829], [-0.003, 4.468, -7.828], [4.473, -0.001, -7.824], [4.473, 4.468, -7.824], [6.702, 8.936, -6.376], [6.702, 4.468, -6.376], [2.234, 0.0, -6.376], [2.234, 4.468, -6.376], [6.702, 6.702, -4.653], [6.702, 2.234, -4.653], [2.234, 6.702, -4.653], [2.234, 2.234, -4.653], [8.936, 6.702, -2.929], [0.0, 2.234, -2.929], [4.468, 6.702, -2.929], [4.468, 2.234, -2.929], [0.0, 0.0, -1.464], [0.0, 4.468, -1.464], [4.468, 0.0, -1.464], [4.468, 4.468, -1.464], [6.702, 8.936, 0.0], [6.702, 4.468, 0.0], [2.234, 0.0, 0.0], [2.234, 4.468, 0.0], [6.702, 6.702, 1.724], [6.702, 2.234, 1.724], [2.234, 6.702, 1.724], [2.234, 2.234, 1.724], [8.936, 6.702, 3.447], [0.0, 2.234, 3.447], [4.468, 6.702, 3.447], [4.468, 2.234, 3.447], [0.0, 0.0, 4.912], [0.0, 4.468, 4.912], [4.468, 0.0, 4.912], [4.468, 4.468, 4.912], [6.702, 8.936, 6.376], [6.702, 4.468, 6.376], [2.234, 0.0, 6.376], [2.234, 4.468, 6.376], [6.728, 6.706, 8.055], [6.684, 2.232, 8.096], [2.23, 6.707, 8.069], [2.251, 2.229, 8.095], [4.488, 6.679, 9.74], [8.936, 6.729, 9.829], [4.465, 2.156, 9.865], [8.935, 2.252, 9.868], [4.542, 4.47, 11.186], [8.932, 4.507, 11.275], [4.539, 8.808, 11.288], [8.899, 8.948, 11.282], [2.301, 4.673, 12.725], [6.681, 4.573, 12.771], [2.245, 8.793, 12.804], [6.709, 8.782, 12.905], [2.556, 2.315, 14.175], [6.43, 2.284, 14.402], [4.578, 4.849, 14.678], [4.468, 8.806, 14.716], [1.776, 6.699, 14.937], [0.088, 2.25, 15.417], [7.043, 7.005, 15.61], [4.317, 2.366, 16.198], [4.246, 6.825, 16.463], [8.814, 5.003, 16.058], [8.525, 8.912, 17.046], [2.499, 0.237, 16.982], [2.606, 4.496, 16.99], [5.893, 4.502, 17.407], [5.697, 0.252, 17.481], [0.246, 6.615, 18.066], [0.018, 2.564, 18.205], [3.255, 6.857, 19.08], [3.34, 2.35, 18.996], [6.053, 6.786, 19.141], [6.174, 2.398, 19.205], [1.624, 4.579, 19.508], [1.649, 0.163, 19.525], [7.735, 4.649, 19.939], [7.785, 0.067, 19.718], [4.677, 4.603, 20.428], [4.746, 0.131, 20.477], [0.922, 6.816, 21.062], [0.946, 2.375, 21.069], [6.806, 6.878, 21.851], [6.837, 2.32, 21.877], [4.001, 6.827, 22.063], [4.021, 2.372, 22.034], [8.456, 4.604, 22.537], [8.539, 0.122, 22.372], [2.359, 4.599, 22.562], [2.375, 0.13, 22.534], [5.362, 4.601, 23.46], [5.286, 0.131, 23.551]]}, "structure_relaxed_in_r2scan": {"lattice_angstrom": [[8.936, 0.0, 0.0], [0.0, 8.936, 0.0], [-3.09, -2.098, 41.57]], "species": ["Mg", "Mg", "Au", "Au", "Mg", "Mg", "Au", "Au", "Mg", "Mg", "Mg", "Mg", "Mg", "Mg", "Te", "Te", "Te", "Te", "Cd", "Cd", "Cd", "Cd", "Te", "Te", "Te", "Te", "Zn", "Zn", "Zn", "Zn", "Te", "Te", "Te", "Te", "Cd", "Cd", "Cd", "Cd", "Te", "Te", "Te", "Te", "Zn", "Zn", "Zn", "Zn", "Te", "Te", "Te", "Te", "Cd", "Cd", "Cd", "Cd", "Te", "Te", "Te", "Te", "Zn", "Zn", "Zn", "Zn", "Te", "Te", "Te", "Te", "Cd", "Cd", "Cd", "Cd", "Te", "Te", "Te", "Te", "Zn", "Zn", "Zn", "Zn", "Te", "Te", "Te", "Te", "Mg", "Mg", "Mg", "Mg", "Mg", "Te", "Mg", "Au", "Au", "Au", "Au", "Mg", "Mg", "Mg", "Mg", "Mg", "Mg", "Mg", "Mg", "Au", "Au", "Au", "Au", "Mg", "Mg", "Mg", "Mg", "Mg", "Mg", "Mg", "Mg", "Au", "Au", "Au", "Au", "Mg", "Mg", "Mg", "Mg"], "cartesian_positions_angstrom": [[3.453, 8.933, -17.54], [3.45, 4.446, -17.555], [0.568, 8.916, -16.882], [0.548, 4.459, -16.856], [6.57, 8.889, -16.824], [6.567, 4.485, -16.855], [4.745, 2.233, -16.306], [4.722, 6.688, -16.293], [2.005, 2.22, -16.168], [1.993, 6.69, -16.111], [4.391, 8.92, -14.58], [4.416, 4.465, -14.581], [0.078, 8.929, -14.343], [0.067, 4.463, -14.321], [6.671, 0.007, -12.838], [6.67, 4.473, -12.816], [2.289, 8.945, -12.669], [2.3, 4.476, -12.674], [6.718, 2.237, -11.089], [6.72, 6.713, -11.091], [2.249, 6.708, -10.957], [2.248, 2.247, -10.954], [8.915, 2.235, -9.299], [4.513, 2.234, -9.298], [8.916, 6.704, -9.3], [4.514, 6.705, -9.299], [-0.004, 0.0, -7.844], [-0.005, 4.47, -7.845], [4.473, 0.0, -7.844], [4.474, 4.47, -7.846], [6.702, 8.936, -6.376], [6.702, 4.468, -6.376], [2.234, 0.0, -6.376], [2.234, 4.468, -6.376], [6.702, 6.702, -4.653], [6.702, 2.234, -4.653], [2.234, 6.702, -4.653], [2.234, 2.234, -4.653], [8.936, 6.702, -2.929], [0.0, 2.234, -2.929], [4.468, 6.702, -2.929], [4.468, 2.234, -2.929], [0.0, 0.0, -1.464], [0.0, 4.468, -1.464], [4.468, 0.0, -1.464], [4.468, 4.468, -1.464], [6.702, 8.936, 0.0], [6.702, 4.468, 0.0], [2.234, 0.0, 0.0], [2.234, 4.468, 0.0], [6.702, 6.702, 1.724], [6.702, 2.234, 1.724], [2.234, 6.702, 1.724], [2.234, 2.234, 1.724], [8.936, 6.702, 3.447], [0.0, 2.234, 3.447], [4.468, 6.702, 3.447], [4.468, 2.234, 3.447], [0.0, 0.0, 4.912], [0.0, 4.468, 4.912], [4.468, 0.0, 4.912], [4.468, 4.468, 4.912], [6.702, 8.936, 6.376], [6.702, 4.468, 6.376], [2.234, 0.0, 6.376], [2.234, 4.468, 6.376], [6.726, 6.705, 8.078], [6.68, 2.232, 8.121], [2.215, 6.706, 8.082], [2.235, 2.229, 8.113], [4.473, 6.685, 9.734], [8.935, 6.728, 9.822], [4.45, 2.167, 9.851], [8.93, 2.253, 9.858], [4.52, 4.473, 11.197], [8.915, 4.504, 11.293], [4.518, 8.82, 11.296], [8.887, 8.952, 11.294], [2.283, 4.659, 12.725], [6.66, 4.571, 12.738], [2.235, 8.801, 12.799], [6.694, 8.787, 12.859], [2.535, 2.318, 14.24], [6.394, 2.28, 14.405], [4.59, 4.828, 14.701], [4.483, 8.812, 14.735], [1.808, 6.698, 14.988], [0.027, 2.269, 15.409], [7.046, 7.024, 15.771], [4.319, 2.364, 16.203], [4.272, 6.818, 16.47], [8.811, 5.002, 16.087], [8.57, 8.937, 17.119], [2.496, 0.276, 16.988], [2.608, 4.466, 17.005], [5.923, 4.461, 17.41], [5.727, 0.291, 17.493], [0.196, 6.606, 18.106], [-0.021, 2.58, 18.212], [3.284, 6.859, 19.06], [3.361, 2.349, 18.972], [6.079, 6.782, 19.058], [6.185, 2.394, 19.199], [1.639, 4.573, 19.488], [1.671, 0.156, 19.514], [7.736, 4.656, 19.956], [7.796, 0.074, 19.776], [4.647, 4.601, 20.404], [4.719, 0.131, 20.458], [0.968, 6.812, 21.102], [0.986, 2.375, 21.084], [6.797, 6.877, 21.817], [6.836, 2.314, 21.863], [3.978, 6.824, 22.057], [4.006, 2.375, 22.01], [8.431, 4.595, 22.567], [8.495, 0.121, 22.454], [2.346, 4.584, 22.582], [2.351, 0.138, 22.548], [5.445, 4.593, 23.407], [5.366, 0.122, 23.502]]}}, {"contact_face": "(001)", "contact_strains_percent": [4.0, -5.6], "area_angstrom2": 79.8, "formula": "Au24Cd16Mg54Te37Zn16", "electron_barrier_eV": 0.5, "hole_barrier_eV": 0.97, "interface_energy_J_per_m2": 0.27, "rough_electron_barriers_at_the_semiconductors_upper_and_lower_faces_from_the_field_in_its_middle_eV": [0.42, 0.58], "k_mesh": [4, 2, 1], "largest_force_eV_per_angstrom": 0.065, "relaxation_settled": true, "thickest_mixed_layer_angstrom": 3.5, "contact_atoms": 78, "contact_atoms_over_3.6_angstrom_from_the_semiconductors": 60, "structure_from_the_learned_potential": {"lattice_angstrom": [[4.468, 4.468, 0.0], [-8.936, 8.936, 0.0], [-3.169, 1.256, 47.327]], "species": ["Mg", "Mg", "Mg", "Mg", "Mg", "Mg", "Au", "Au", "Au", "Mg", "Mg", "Mg", "Mg", "Te", "Mg", "Mg", "Te", "Te", "Te", "Te", "Cd", "Cd", "Cd", "Cd", "Te", "Te", "Te", "Te", "Zn", "Zn", "Zn", "Zn", "Te", "Te", "Te", "Te", "Cd", "Cd", "Cd", "Cd", "Te", "Te", "Te", "Te", "Zn", "Zn", "Zn", "Zn", "Te", "Te", "Te", "Te", "Cd", "Cd", "Cd", "Cd", "Te", "Te", "Te", "Te", "Zn", "Zn", "Zn", "Zn", "Te", "Te", "Te", "Te", "Cd", "Cd", "Cd", "Cd", "Te", "Te", "Te", "Te", "Zn", "Zn", "Zn", "Mg", "Te", "Te", "Te", "Te", "Mg", "Mg", "Zn", "Mg", "Mg", "Mg", "Au", "Au", "Au", "Mg", "Mg", "Mg", "Mg", "Mg", "Mg", "Au", "Au", "Au", "Mg", "Mg", "Mg", "Mg", "Mg", "Mg", "Au", "Au", "Au", "Mg", "Mg", "Mg", "Mg", "Mg", "Mg", "Au", "Au", "Au", "Mg", "Mg", "Mg", "Mg", "Mg", "Mg", "Au", "Au", "Au", "Mg", "Mg", "Mg", "Mg", "Mg", "Mg", "Au", "Au", "Au", "Mg", "Mg", "Mg", "Mg", "Mg", "Mg", "Au", "Au", "Au"], "cartesian_positions_angstrom": [[-5.793, 9.14, -17.843], [0.14, 3.193, -17.794], [-2.764, 6.154, -17.712], [-0.548, 8.447, -17.015], [-3.48, 11.42, -16.947], [2.496, 5.51, -16.915], [0.742, 0.791, -16.428], [-5.092, 6.766, -16.362], [-2.362, 3.74, -16.351], [2.173, 2.758, -15.462], [-3.221, 8.478, -15.359], [-0.349, 5.294, -15.245], [-6.261, 8.515, -14.723], [-4.39, 10.864, -14.352], [-4.186, 5.234, -14.379], [-0.141, 0.441, -13.94], [-1.986, 4.476, -12.939], [1.78, 4.634, -13.013], [-1.828, 8.671, -12.814], [-7.038, 8.976, -12.14], [-2.268, 2.326, -11.077], [-2.129, 6.535, -10.984], [-2.268, 10.845, -11.017], [2.244, 2.582, -10.99], [-4.438, 6.672, -9.357], [-0.044, 2.286, -9.319], [0.057, 6.7, -9.261], [-4.483, 11.159, -9.283], [0.006, 8.962, -7.825], [-4.486, 8.908, -7.845], [0.016, 0.017, -7.849], [-0.002, 4.466, -7.807], [-2.234, 8.936, -6.376], [-6.702, 8.936, -6.376], [2.234, 4.468, -6.376], [-2.234, 4.468, -6.376], [-2.234, 6.702, -4.653], [-6.702, 6.702, -4.653], [2.234, 2.234, -4.653], [2.234, 6.702, -4.653], [0.0, 6.702, -2.929], [-4.468, 6.702, -2.929], [-4.468, 11.169, -2.929], [0.0, 2.234, -2.929], [0.0, 8.936, -1.464], [-4.468, 8.936, -1.464], [0.0, 0.0, -1.464], [0.0, 4.468, -1.464], [-2.234, 8.936, 0.0], [-6.702, 8.936, 0.0], [2.234, 4.468, 0.0], [-2.234, 4.468, 0.0], [-2.234, 6.702, 1.724], [-6.702, 6.702, 1.724], [2.234, 2.234, 1.724], [2.234, 6.702, 1.724], [0.0, 6.702, 3.447], [-4.468, 6.702, 3.447], [-4.468, 11.169, 3.447], [0.0, 2.234, 3.447], [0.0, 8.936, 4.912], [-4.468, 8.936, 4.912], [0.0, 0.0, 4.912], [0.0, 4.468, 4.912], [-2.234, 8.936, 6.376], [-6.702, 8.936, 6.376], [2.234, 4.468, 6.376], [-2.234, 4.468, 6.376], [-2.212, 6.696, 8.072], [-6.672, 6.706, 8.085], [2.213, 2.232, 8.076], [2.248, 6.708, 8.104], [-4.472, 11.104, 9.775], [-4.428, 6.721, 9.824], [0.013, 2.183, 9.859], [-0.008, 6.736, 9.85], [-4.418, 13.307, 11.213], [-0.18, 8.964, 11.245], [-4.414, 8.944, 11.312], [0.049, 4.469, 11.471], [-6.689, 8.631, 12.718], [-2.473, 4.524, 12.895], [-2.243, 9.152, 12.924], [2.504, 4.408, 12.958], [-6.316, 10.81, 14.268], [-3.138, 6.968, 14.366], [-0.501, 3.923, 14.932], [-6.55, 6.868, 15.068], [-0.669, 0.968, 15.327], [-3.432, 3.809, 15.503], [-4.674, 8.737, 16.067], [-1.595, 5.848, 16.306], [1.172, 2.645, 16.339], [-1.948, 8.525, 16.787], [1.057, 5.441, 16.927], [-4.944, 11.428, 16.865], [-4.168, 6.275, 17.424], [-7.125, 9.201, 17.52], [-1.203, 3.286, 17.797], [-2.426, 10.972, 17.961], [3.552, 5.006, 18.11], [0.526, 7.992, 18.152], [-4.333, 9.051, 18.784], [1.68, 3.113, 18.921], [-1.368, 6.144, 18.94], [-1.387, 9.128, 19.764], [-4.281, 12.018, 19.776], [1.614, 6.066, 19.839], [-3.277, 7.204, 20.458], [-6.193, 10.126, 20.447], [-0.28, 4.187, 20.467], [-5.991, 7.413, 20.978], [-0.03, 1.425, 20.946], [-3.043, 4.422, 20.942], [-3.765, 9.626, 21.988], [2.194, 3.663, 22.013], [-0.799, 6.655, 22.02], [-1.023, 9.405, 22.459], [-3.991, 12.369, 22.463], [1.954, 6.418, 22.493], [-3.617, 6.81, 23.119], [-6.58, 9.785, 23.12], [-0.635, 3.829, 23.128], [-6.537, 6.862, 24.092], [-0.564, 0.902, 24.069], [-3.561, 3.891, 24.084], [-4.652, 8.736, 24.738], [1.304, 2.779, 24.739], [-1.684, 5.768, 24.735], [-1.91, 8.51, 25.195], [-4.882, 11.484, 25.212], [1.072, 5.532, 25.201], [-4.153, 6.262, 26.248], [-7.112, 9.248, 26.258], [-1.162, 3.304, 26.256], [-2.418, 10.963, 26.765], [3.539, 5.005, 26.718], [0.55, 8.01, 26.756], [-4.305, 9.04, 27.419], [1.645, 3.114, 27.426], [-1.367, 6.138, 27.417], [-1.366, 9.055, 28.346], [-4.335, 12.026, 28.342], [1.603, 6.061, 28.291], [-3.205, 7.182, 29.263], [-6.212, 10.134, 29.13], [-0.288, 4.226, 29.091]]}, "structure_relaxed_in_r2scan": {"lattice_angstrom": [[4.468, 4.468, 0.0], [-8.936, 8.936, 0.0], [-3.182, 1.233, 47.321]], "species": ["Mg", "Mg", "Mg", "Mg", "Mg", "Mg", "Au", "Au", "Au", "Mg", "Mg", "Mg", "Mg", "Te", "Mg", "Mg", "Te", "Te", "Te", "Te", "Cd", "Cd", "Cd", "Cd", "Te", "Te", "Te", "Te", "Zn", "Zn", "Zn", "Zn", "Te", "Te", "Te", "Te", "Cd", "Cd", "Cd", "Cd", "Te", "Te", "Te", "Te", "Zn", "Zn", "Zn", "Zn", "Te", "Te", "Te", "Te", "Cd", "Cd", "Cd", "Cd", "Te", "Te", "Te", "Te", "Zn", "Zn", "Zn", "Zn", "Te", "Te", "Te", "Te", "Cd", "Cd", "Cd", "Cd", "Te", "Te", "Te", "Te", "Zn", "Zn", "Zn", "Mg", "Te", "Te", "Te", "Te", "Mg", "Mg", "Zn", "Mg", "Mg", "Mg", "Au", "Au", "Au", "Mg", "Mg", "Mg", "Mg", "Mg", "Mg", "Au", "Au", "Au", "Mg", "Mg", "Mg", "Mg", "Mg", "Mg", "Au", "Au", "Au", "Mg", "Mg", "Mg", "Mg", "Mg", "Mg", "Au", "Au", "Au", "Mg", "Mg", "Mg", "Mg", "Mg", "Mg", "Au", "Au", "Au", "Mg", "Mg", "Mg", "Mg", "Mg", "Mg", "Au", "Au", "Au", "Mg", "Mg", "Mg", "Mg", "Mg", "Mg", "Au", "Au", "Au"], "cartesian_positions_angstrom": [[-5.805, 9.157, -17.884], [0.155, 3.216, -17.848], [-2.754, 6.177, -17.777], [-0.556, 8.476, -17.044], [-3.473, 11.444, -16.92], [2.508, 5.525, -16.952], [0.749, 0.828, -16.416], [-5.048, 6.811, -16.362], [-2.365, 3.77, -16.335], [2.211, 2.793, -15.506], [-3.183, 8.491, -15.345], [-0.301, 5.283, -15.303], [-6.234, 8.534, -14.717], [-4.408, 10.836, -14.337], [-4.263, 5.314, -14.327], [-0.129, 0.412, -13.956], [-2.012, 4.47, -12.994], [1.793, 4.603, -12.98], [-1.844, 8.679, -12.756], [-7.033, 8.937, -12.122], [-2.26, 2.324, -11.117], [-2.126, 6.493, -11.002], [-2.281, 10.838, -10.996], [2.255, 2.546, -11.004], [-4.43, 6.661, -9.348], [-0.045, 2.284, -9.321], [0.065, 6.694, -9.267], [-4.491, 11.15, -9.254], [0.006, 8.954, -7.835], [-4.488, 8.894, -7.848], [0.015, 0.022, -7.857], [-0.003, 4.461, -7.819], [-2.234, 8.936, -6.376], [-6.702, 8.936, -6.376], [2.234, 4.468, -6.376], [-2.234, 4.468, -6.376], [-2.234, 6.702, -4.653], [-6.702, 6.702, -4.653], [2.234, 2.234, -4.653], [2.234, 6.702, -4.653], [0.0, 6.702, -2.929], [-4.468, 6.702, -2.929], [-4.468, 11.169, -2.929], [0.0, 2.234, -2.929], [0.0, 8.936, -1.464], [-4.468, 8.936, -1.464], [0.0, 0.0, -1.464], [0.0, 4.468, -1.464], [-2.234, 8.936, 0.0], [-6.702, 8.936, 0.0], [2.234, 4.468, 0.0], [-2.234, 4.468, 0.0], [-2.234, 6.702, 1.724], [-6.702, 6.702, 1.724], [2.234, 2.234, 1.724], [2.234, 6.702, 1.724], [0.0, 6.702, 3.447], [-4.468, 6.702, 3.447], [-4.468, 11.169, 3.447], [0.0, 2.234, 3.447], [0.0, 8.936, 4.912], [-4.468, 8.936, 4.912], [0.0, 0.0, 4.912], [0.0, 4.468, 4.912], [-2.234, 8.936, 6.376], [-6.702, 8.936, 6.376], [2.234, 4.468, 6.376], [-2.234, 4.468, 6.376], [-2.216, 6.696, 8.085], [-6.669, 6.705, 8.102], [2.216, 2.233, 8.088], [2.251, 6.706, 8.115], [-4.469, 11.114, 9.77], [-4.426, 6.725, 9.819], [0.019, 2.199, 9.849], [-0.004, 6.745, 9.836], [-4.395, 13.326, 11.219], [-0.18, 8.963, 11.251], [-4.412, 8.95, 11.319], [0.038, 4.486, 11.491], [-6.665, 8.668, 12.72], [-2.479, 4.538, 12.907], [-2.25, 9.156, 12.896], [2.505, 4.472, 12.904], [-6.386, 10.912, 14.22], [-3.124, 6.975, 14.371], [-0.51, 3.856, 14.942], [-6.587, 6.855, 15.069], [-0.706, 0.932, 15.34], [-3.448, 3.758, 15.541], [-4.683, 8.677, 16.069], [-1.564, 5.833, 16.27], [1.154, 2.591, 16.351], [-1.93, 8.504, 16.84], [1.062, 5.407, 16.968], [-4.965, 11.423, 16.864], [-4.16, 6.266, 17.515], [-7.125, 9.194, 17.594], [-1.194, 3.28, 17.838], [-2.437, 10.963, 17.995], [3.568, 5.015, 18.177], [0.562, 8.01, 18.236], [-4.325, 9.069, 18.784], [1.686, 3.114, 18.92], [-1.351, 6.145, 18.921], [-1.387, 9.135, 19.792], [-4.282, 12.01, 19.794], [1.625, 6.063, 19.874], [-3.308, 7.183, 20.356], [-6.193, 10.117, 20.412], [-0.288, 4.18, 20.429], [-5.992, 7.422, 20.973], [-0.014, 1.426, 20.933], [-3.039, 4.435, 20.923], [-3.763, 9.637, 21.999], [2.2, 3.664, 22.022], [-0.802, 6.661, 22.006], [-1.028, 9.398, 22.485], [-3.99, 12.38, 22.49], [1.944, 6.41, 22.547], [-3.606, 6.823, 23.076], [-6.577, 9.784, 23.108], [-0.637, 3.84, 23.114], [-6.533, 6.864, 24.109], [-0.562, 0.909, 24.086], [-3.56, 3.903, 24.106], [-4.638, 8.754, 24.674], [1.314, 2.791, 24.699], [-1.667, 5.795, 24.672], [-1.921, 8.507, 25.177], [-4.886, 11.489, 25.188], [1.071, 5.535, 25.19], [-4.149, 6.28, 26.243], [-7.109, 9.251, 26.249], [-1.16, 3.316, 26.257], [-2.403, 10.991, 26.825], [3.546, 5.022, 26.757], [0.568, 8.034, 26.814], [-4.309, 9.056, 27.372], [1.649, 3.114, 27.392], [-1.366, 6.135, 27.366], [-1.37, 9.058, 28.339], [-4.352, 12.022, 28.337], [1.586, 6.053, 28.289], [-3.223, 7.176, 29.162], [-6.239, 10.138, 29.082], [-0.292, 4.199, 29.022]]}}], "notes_on_the_results": {"notes": ["in cells 1 and 2 the two interfaces together are rich in the semiconductor's anions, as the search could choose among a face's endings and add atoms; a real contact with fewer to draw on could have another barrier", "in 1 of its 2 cells the two crystals have mixed, so the interface isn't abrupt: the barrier there is that of the mixed layer found, and not of the contact's own crystal and face, and the interface energy includes the heat of that reaction, as far as this thin cell and short search let it go", "the search could add or remove atoms at the chemical potentials given, as if from a reservoir, and the interface energy includes what that gained; had the two crystals been their only source, with pure elements left over or the alloy's proportions shifted, the same cells would give 0.65 J/m², or less if those elements reacted in turn", "along (001) this ordered alloy is a stack of pure planes, and the search tried only three of each face's four endings, so which parent compound's layer meets the contact, and a surplus of up to a plane, may come from that limit or from only a slight preference"]}, "run_times": ["structure search with the learned potential PET-MAD, 2 runs (121 to 147 atoms): 855 to 887 s each on 16 vCPUs (AMD EPYC).", "r²SCAN relaxation in our DFT code, 2 runs (121 to 147 atoms): 280 to 310 s each on 16 vCPUs (AMD EPYC, Intel Xeon).", "r²SCAN single point in our DFT code (121 atoms): 943 s on 16 vCPUs (AMD EPYC).", "r²SCAN single point in our DFT code (147 atoms): 203 s on 16 vCPUs (AMD EPYC)."]}